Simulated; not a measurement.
{"formula": "Ti2Ag", "space_group": "I4/mmm", "property": "dilute substitutional solute", "of": {"solute": "Si"}, "method": {"name": "r²SCAN supercell, relaxed in a fixed cell and corrected for its strain", "program": "dft", "known_error": "In pure non-magnetic metals, plain r²SCAN missed 22 measured heats of solution by 0.13 eV on average and up to 0.5, 32 changes of volume by 0.6 Å³ and up to 3.8, with transition metals' the worst, and 18 bindings with a vacancy by 0.07 eV and up to 0.2, and all three heats at saturation were 0.3 to 0.7 eV too high; no compound was checked."}, "notes": ["One atom of Si took the place of one of Ag or Ti in a supercell of 48 atoms that repeats every 9.6 Å, and the atoms were relaxed in the fixed cell. Each of two unlike sites was calculated."], "values": {"replaces": "Ag", "heat_of_solution_from_its_element_eV": -0.77, "chemical_potential_of_the_replaced_atom_for_that_heat_from_its_element_eV": -0.13, "heat_of_solution_at_saturation_eV": 1.37, "change_of_volume_Å3_per_solute_atom": -4.1}, "structure": {"cell": {"a": 2.936, "c": 11.887}, "sites": [["Ti", "4e", 0, 0, 0.3284], ["Ag", "2a", 0, 0, 0]], "relaxed_in": "r²SCAN", "starting_structure": "a calculated one from the Materials Project"}, "ground_state": {"method": "r²SCAN", "program": "dft", "energy_above_hull_meV_per_atom": 0, "magnetic_order": "none"}, "notes_on_the_results": {"notes": ["Its heat of solution on Ag is −0.77 eV, counted from Si (space group Fd-3m), so dissolving it gives off heat. That is for the growth of the host that favours the solute most, with a chemical potential, counted from the element at 0 K, of −0.13 eV for Ag, in equilibrium with elemental Ti. The heat would be −0.65 eV on Ti, in the growth that favours each. So those differences needn't be site preferences. The Si prefers the site of Ag to that of Ti by 0.14 eV where the host is grown poorest in Ag, and the site of Ag to that of Ti by 0.06 eV where it is poorest in Ti. At saturation the heat on Ag is 1.37 eV, with chemical potentials, counted from the elements at 0 K, of −2.14 eV for Si and −0.13 eV for Ag, in equilibrium with elemental Ti and solid Ti₅Si₃ from the Materials Project. The higher the heat at saturation, the less dissolves.", "With the Si on Ag, relaxing moves the nearest atoms: 8 Ti by 0.06 Å inwards; 4 Ag by 0.01 Å outwards. The Si stays on the site, and as nearest neighbours has 8 Ti at 2.85 Å and 4 Ag at 2.95 Å. By the cell's stress and the host's bulk modulus, each atom of Si would shrink the crystal by 4.1 Å³, or 24% of a mean atom's volume. This state has no moments, and no run started with one on the solute.", "On Ti the Si would change the volume by −4.5 Å³, and has 8 Ti at 2.65 to 2.83 Å and 4 Ag at 3.09 Å.", "No site between the atoms was calculated. Each cell was relaxed again after the Si had been pushed 0.3 Å off its place, so that no symmetry could hold it. That gained no more than 0.02 eV. A lower form may still have been missed. Zero-point motion and the entropy of vibrations are left out."]}, "run_times": {"this_property": ["Choice of a supercell: 4 s on 16 vCPUs (AMD EPYC).", "r²SCAN single point, 7 runs: from 16 s (3 atoms, 2,880 k-points) to 3.4 min (48 atoms, 180 k-points) on 16 vCPUs (AMD EPYC), summing to 9.0 min.", "r²SCAN relaxation in a fixed cell, 6 runs (48 atoms, 3×3×3 k-mesh): from 35 s to 80 s (both of those: 4 steps) on 16 vCPUs (AMD EPYC), summing to 6.2 min.", "Together these used 4.1 vCPU-hours.", "Its runs, timed or not, include those on the perfect crystal, but not any shared ones behind its elements' energies and its competing phases."]}}